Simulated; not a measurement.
{"formula": "Cs2PaBr5F", "space_group": "I4mm", "property": "effective masses", "method": {"name": "r²SCAN+rVV10 without spin–orbit coupling or phonons, as the bare bands' conductivity masses, averaged over each edge's carriers at 300 K", "program": "The DFT code and BoltzTraP2 26.3.1"}, "notes": ["A carrier's mass is the harmonic mean over directions.", "The distance to the next band is the least at one k-point, among the states within 0.1 eV of the edge.", "A density-of-states mass is that of one band with both spins which would hold as many carriers.", "The moments are held in their order, which a real crystal may have lost at 300 K. Another order, even of nearly the same energy, can halve or double a heavy mass.", "Values are capped at 50 mₑ. A heavier mass is only rough, and the interpolation's noise can make it far too light.", "In reality an actinide's 5f bands are much changed by spin–orbit coupling and by correlation, which are left out, so the figures for any edge that is made of them are only a rough guide.", "Coordinates of k are in the reciprocal axes of the conventional cell.", "The remaining notes are on the crystal's structure and ground state.", "Few compounds of Pa have been made, so a missing competing phase is likelier than usual.", "A partly filled 5f shell has several states in r²SCAN, and a calculation can end in one that is up to 0.1 eV per atom above the lowest, with another gap and another ranking of the magnetic orders.", "r²SCAN puts the filled 5f levels of protactinium too high and the empty ones too low, so the real gap may be much wider than r²SCAN's, as it was by 1.5 to 2 eV in our tests of three dioxides.", "With spin–orbit coupling a gap in r²SCAN+rVV10 is usually too narrow, so it needn't be nearer the real one than the gap without.", "r²SCAN+rVV10 can choose the wrong magnetic order, or give one to a crystal that really has none."], "caution": "Some of these results are doubtful; see the notes after them.", "values": {"electron_mass_mₑ": 9.1, "electron_masses_by_direction_mₑ": {"in the ab plane": 6.2, "along c": "over 50"}, "electron_density_of_states_mass_mₑ": 11, "effective_density_of_conduction_states_at_300_K_per_cm3": 9.4e+20, "conduction_bottom_at": "zone-boundary point k = (0.5, 0, 0.5)", "distance_to_the_next_conduction_band_of_its_spin_eV": 0.0, "distance_to_the_conduction_bottom_of_the_other_spin_eV": 0.43, "hole_mass_mₑ": "over 50", "hole_masses_by_direction_mₑ": {"in the ab plane": "over 50", "along c": "over 50"}, "hole_density_of_states_mass_mₑ": 23, "effective_density_of_valence_states_at_300_K_per_cm3": 2.7e+21, "valence_top_at": "zone-boundary point k = (0.5, 0.5, 0.5)", "distance_to_the_next_valence_band_of_its_spin_eV": 2.55, "distance_to_the_valence_top_of_the_other_spin_eV": 2.55}, "structure": {"cell": {"a": 7.875, "c": 10.557}, "sites": [["Cs", "4b", 0, 0.5, 0], ["Pa", "2a", 0, 0, 0.245], ["Br", "2a", 0, 0, 0.5095], ["Br", "8c", 0.2534, 0.2534, 0.2509], ["F", "2a", 0, 0, 0.0477]], "relaxed_in": "r²SCAN+rVV10", "starting_structure": "a calculated one from the Alexandria database"}, "ground_state": {"method": "r²SCAN+rVV10", "program": "dft", "energy_above_hull_meV_per_atom": 39, "magnetic_order": "ferromagnetic", "kind_of_order_is_decided_in_this_method": false}, "notes_on_the_results": {"notes": ["Electrons, whose edge lies at the zone-boundary point k = (0.5, 0, 0.5): 6.16 mₑ in the ab plane and 210 along c, with a harmonic mean of 9.11. Their density-of-states mass, that of one band with both spins which would hold as many carriers as all their valleys do, is 11.2 mₑ. At the edge's own wavevector, the next band of its spin lies 0.16 eV higher. Among the states within 0.1 eV of the edge, that vertical distance falls to zero. The other spin's edge lies about 0.43 eV higher.", "The valence band comes within 0.02 eV of its top at the zone-boundary point k = (0.5, 0, 0.5) too.", "Holes, whose edge lies at the zone-boundary point k = (0.5, 0.5, 0.5): 2300 mₑ in the ab plane and 3000 along c, with a harmonic mean of 2500. Their band comes within 0.02 eV of that edge at the zone-boundary point k = (0.5, 0, 0.5), where the gap counts as direct. Their density-of-states mass, that of one band with both spins which would hold as many carriers as all their valleys do, is 22.8 mₑ. At the edge's own wavevector, the next band of its spin lies 2.85 eV lower. Among the states within 0.1 eV of the edge, that vertical distance falls to about 2.55 eV. The other spin's edge lies about 2.55 eV lower.", "The gap of these bands, 1.25 eV, is well under HSE06's, 3.32, so their edges may be other states than the real ones, or have other shapes.", "The remaining notes are on the crystal's structure and ground state.", "The ground state's moments on protactinium are the spins alone, without the orbital moments that spin–orbit coupling brings. The real moments on protactinium, and their order, may be quite different, or they may vanish.", "The magnetic order is undecided, since the lowest states are too close to rank with confidence. The spins lie 7.7 Å or more apart and hardly couple, so they would be paramagnetic at all but the lowest temperatures.", "The gap depends on the order: in r²SCAN+rVV10 and on the same k-points, another state, with opposed spins and no net moment, has a gap that is 0.06 eV wider."], "on_the_method": {"known_error": "We have no test on magnets or on bands as narrow as its electrons' and holes', whose masses depend strongly on the functional, and whose real carriers often hop as small polarons."}}, "run_times": {"this_property": ["r²SCAN+rVV10 single point with band energies, 5 runs (9 atoms, 128 k-points, spin-polarised): from 27 s (bands at 27 k-points) to 1.7 min (bands at 320 k-points) on 16 vCPUs (Intel Xeon), summing to 5.0 min.", "BoltzTraP2, band interpolation and Boltzmann transport (9 atoms, 8 bands, 218 irreducible k-points): 6 s on 4 vCPUs (AMD EPYC).", "Together these used 80 vCPU-minutes."]}}